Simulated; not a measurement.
{"formula": "BaCa4Rh2", "space_group": "Ima2", "property": "Bader charges", "method": {"name": "r²SCAN, with Bader's analysis of an all-electron density by linearised augmented plane waves (LAPW), on the structure that was relaxed by PAW", "program": "The DFT code, after a first analysis in the DFT code", "known_error": "LAPW is used since a first analysis by PAW showed a very flat density between the atoms. There a small change of the density can create, remove or multiply the electrons outside the atoms, and the DFT code warns that even a small error or strain can change an atom's charge by over 1 e. We give no figure for LAPW's own error, and these values are for one functional, one volume and one k-mesh, and for its default basis. A larger basis can still change or remove a faint maximum."}, "notes": ["Sites are numbered by element in the order of the structure's list, and are given only where an element's atoms differ by 0.05 e or more.", "A Bader charge is not an oxidation state: in a salt it's usually smaller, and in an alloy it also counts how the atoms share the space.", "Our own script averages the atoms' charges, and gives any maximum of the density on a bond between two like atoms of a non-metal or metalloid to those atoms.", "Electrons between the atoms, as in an electride, count as an atom's unless the density has a maximum there."], "structure": {"cell": {"a": 8.148, "b": 16.93, "c": 6.575}, "sites": [["Ba", "4b", 0.25, 0.109, 0], ["Ca", "4b", 0.25, 0.5062, -0.012], ["Ca", "4b", 0.25, 0.6137, 0.5073], ["Ca", "8c", 0.013, 0.6819, 0.9613], ["Rh", "4a", 0, 0, 0.2057], ["Rh", "4b", 0.25, 0.743, 0.2234]], "relaxed_in": "r²SCAN", "starting_structure": "a calculated one from the Alexandria database"}, "values": {"mean_charges_e": {"Ba": 0.83, "Ca": 1.04, "Rh": -2.41}, "charges_of_unlike_sites_e": {"Ca1": 0.99, "Ca2": 1.2, "Ca3": 0.98}, "mean_basin_volumes_Å3": {"Ba": 37.7, "Ca": 22.1, "Rh": 48.5}, "electrons_outside_the_atoms_per_formula_unit": 0.16}, "ground_state": {"method": "r²SCAN", "program": "dft", "energy_above_hull_meV_per_atom": 86, "magnetic_order": "none"}, "notes_on_the_results": {"notes": ["The density has maxima away from the nuclei, whose 0.16 electrons per formula unit belong to no atom.", "Those maxima are faint: on the way to a nearby nucleus the density falls by at most 0.11%. The charges of a formula unit's atoms add up to the electrons outside the atoms, and so depend on them too.", "No other run in this record confirms LAPW's figures."]}, "run_times": {"this_property": ["r²SCAN single point with Bader charges (14 atoms, 240 k-points): 39 s on 16 vCPUs (Intel Xeon).", "r²SCAN all-electron LAPW single point with Bader charges (14 atoms, 240 k-points): 3.9 min on 4 vCPUs (Intel Xeon).", "Together these used 26 vCPU-minutes."]}}